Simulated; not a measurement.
{"formula": "Ca2Eu2BiAsO", "space_group": "I4mm", "property": "band gap", "method": {"name": "HSE06, without phonons or spin–orbit coupling", "program": "our DFT code", "known_error": "In our tests on three rock-salt chalcogenides of divalent europium, HSE06's gap was 1 to 1.5 eV narrower than the measured one, and we have no test on its other compounds."}, "notes": ["The least direct gap is taken within one spin.", "With divalent europium this gap depends on the code: VASP's is usually about 0.3 eV narrower than our DFT code's.", "Spin–orbit coupling, which is left out, may narrow or close this gap.", "In our tests on 266 insulators with bismuth, it took 0.45 eV off the gap in the median, and up to 1.7.", "HSE06 with spin–orbit coupling isn't set up here for magnets.", "Coordinates of k are in the reciprocal axes of the conventional cell.", "The remaining notes are on the crystal's structure and ground state.", "r²SCAN can make the volume of a compound of divalent Eu 5% too small."], "caution": "The crystal's structure or ground state is in some doubt; see the notes after the results.", "structure": {"cell": {"a": 4.641, "c": 16.614}, "sites": [["Ca", "4b", 0, 0.5, 0], ["Eu", "2a", 0, 0, 0.158], ["Eu", "2a", 0, 0, 0.8131], ["Bi", "2a", 0, 0, 0.3583], ["As", "2a", 0, 0, 0.6268], ["O", "2a", 0, 0, 0.0096]], "relaxed_in": "r²SCAN+rVV10", "starting_structure": "a calculated one from the Open Quantum Materials Database"}, "values": {"band_gap_eV": 0.63, "gap_type": "indirect, but nearly direct", "valence_top_at": "Γ", "conduction_bottom_at": "zone-boundary point k = (0, 0, 1)", "least_direct_gap_eV": 0.65, "least_direct_gap_at": "zone-boundary point k = (0, 0, 1)", "band_gap_with_spin_orbit_eV": null}, "ground_state": {"method": "r²SCAN+rVV10", "program": "our DFT code", "energy_above_hull_meV_per_atom": 11, "band_gap_eV": 0.0, "band_gap_with_spin_orbit_eV": 0.0, "magnetic_order": "ferromagnetic", "kind_of_order_is_decided_in_this_method": false}, "notes_on_the_results": {"notes": ["Both edges belong to the majority spin.", "The structure was relaxed as a metal's, since r²SCAN+rVV10 leaves it no gap.", "The remaining notes are on the crystal's structure and ground state.", "The magnetic order is undecided, since the lowest states are too close to rank with confidence.", "r²SCAN puts europium's filled 4f states too high, which often closes a gap, and then makes its magnetic order unreliable. In that functional the crystal's electrons nearly fill whole bands, so the real one may well be a semiconductor.", "Spin–orbit coupling takes the ground state's density of states at the Fermi level from 0.08 to 0.11 per eV per atom.", "r²SCAN+rVV10 can choose the wrong magnetic order in a metal."]}, "run_times": {"this_property": ["Our DFT code, HSE06 single point with band energies, 7 runs (7 atoms, 147 k-points, spin-polarised): from 84 s (bands at 7 k-points) to 4.2 min (bands at 4 k-points) on 16 vCPUs (Intel Xeon), summing to 14 min.", "Our DFT code, PBEsol+U single point, 2 runs (7 atoms, 25 k-points, spin-polarised): 8 to 9 s each on 4 vCPUs.", "Our DFT code, PBEsol+U search for the lowest filling of the orbitals (7 atoms, 25 k-points, spin-polarised, light settings): 27 s on 4 vCPUs (Intel Xeon).", "Together these used 3.9 vCPU-hours."]}}